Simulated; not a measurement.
{"material": "amorphous Al₀.₈Ga₀.₂O₁.₅ on 4H-SiC", "family": "amorphous insulators on GaN and silicon carbide", "design": {"channel": "4H-SiC", "host": "Al", "guest": "Ga", "share": 0.2, "nitrogen": 0}, "what": "one periodic stack of amorphous Al₀.₈Ga₀.₂O₁.₅ and 4H-SiC(0001), with two interfaces", "formula": "Al37Ga9C120H24O81Si120", "method": "Quenched from the melt with the learned potential PET-MAD, and partly relaxed in r²SCAN with the channel's inner planes held. The barriers use this stack's line-up, HSE06 edges for the channel, and dielectric-dependent PBE0 edges for the vibrating glass. The channel is two mirrored halves, whose backs are capped with hydrogen and face each other across a gap.", "check_against_measurements": {"summary": "Barriers for holes were compared with 18 photoemission values from three groups, mostly of simple oxides on GaN. A change of insulator within one group's values was 0.63 eV off, against 1.03 eV for predicting no change, but among the metal oxides alone it was hardly better than predicting no change. Barriers for electrons failed the same check (1.6 eV off, no better than no change), and oxynitrides, the interface's own dipole and the other properties are unchecked.", "properties": {"barrier for holes": {"bar": "missed, with an error in a change of 0.63 eV, where 0.5 was allowed and predicting no change gives 1.03", "least_change_taken_as_resolved": "0.65 eV"}}, "failed": {"barrier for electrons": "an error in a change of 1.63 eV, against a bar of 0.50 and 1.60 for predicting no change"}}, "known_limit": "Against 12 measured cases on GaN and SiC, ten of this method's conduction edges were within about 0.8 eV, as often high as low. MgO's was about 3 eV too low, and that of an oxide of Al and Ti 1.5 eV too high. So a change in the barrier for electrons between insulators was no better than predicting none.", "caveats": ["By our own rule, a cell is partly crystallised if its cations' strongest Bragg peak is over half a perfect crystal's. Glassy ones have 0.15 to 0.4 of it, and some lie between.", "The hybrid's gaps of these glasses can miss those of real films by about 2 eV either way. Silica's is 9.9 eV against a measured 8.9 (Afanas'ev and Stesmans, 2000), and MgO's barriers on GaN are 2.3 eV for holes and 0.1 for electrons, against a measured 1.2 and 2.8 (Supardan and colleagues, 2019)."], "against_photoemission": "This very pair wasn't compared. In the check's Al₂O₃ on 4H-SiC, the insulator's conduction edge over the channel's valence edge is 0.82 eV below one group's measured value, and the barrier for holes is 0.71 eV above one group's measured value. This design may miss by another amount.", "quench_ps": 13.8, "partly_crystallised": false, "strongest_bragg_peak_of_the_cations": 0.219, "barriers_ev": {"electrons": 1.02, "holes": 2.443}, "r2scan_gap_at_one_k_point_ev": 1.798, "largest_force_left_ev_angstrom": 0.107, "structure_from_learned_potential": {"lattice_angstrom": [[9.228, 5.328, 0.0], [-9.228, 5.328, 0.0], [0.0, 0.0, 44.823]], "sites_fractional": [["Si", 0.9971, 0.4978, 0.6116], ["Si", 0.1676, 0.8321, 0.6116], ["Si", 0.9985, 0.9985, 0.6094], ["Si", 0.1623, 0.331, 0.6113], ["Si", 0.3304, 0.6658, 0.6115], ["Si", 0.3261, 0.1649, 0.6111], ["Si", 0.4985, 0.4998, 0.6111], ["Si", 0.6646, 0.8328, 0.6112], ["Si", 0.4965, 0.0049, 0.6124], ["Si", 0.6576, 0.3312, 0.6129], ["Si", 0.8307, 0.6667, 0.6106], ["Si", 0.8308, 0.1692, 0.6122], ["C", 0.164, 0.6641, 0.5974], ["C", 0.3304, 0.0012, 0.597], ["C", 0.1632, 0.1662, 0.5969], ["C", 0.3308, 0.4988, 0.5981], ["C", 0.4985, 0.8357, 0.5986], ["C", 0.4943, 0.3316, 0.5974], ["C", 0.6642, 0.6669, 0.5967], ["C", 0.8306, 0.9999, 0.5979], ["C", 0.6641, 0.1686, 0.5982], ["C", 0.8285, 0.4975, 0.5988], ["C", 0.9995, 0.8319, 0.5971], ["C", 0.9984, 0.3333, 0.5971], ["Si", 0.1662, 0.666, 0.5553], ["Si", 0.333, 0.0004, 0.5552], ["Si", 0.1663, 0.1667, 0.5548], ["Si", 0.3326, 0.4997, 0.5555], ["Si", 0.4999, 0.8341, 0.5557], ["Si", 0.4991, 0.3327, 0.5553], ["Si", 0.6662, 0.6668, 0.5549], ["Si", 0.8325, 0.9999, 0.5553], ["Si", 0.6661, 0.1673, 0.5558], ["Si", 0.8322, 0.499, 0.5557], ["Si", 0.0001, 0.8329, 0.555], ["Si", 0.9998, 0.3335, 0.5553], ["C", 0.1667, 0.5, 0.5413], ["C", 0.3333, 0.8333, 0.5413], ["C", 0.1667, 1.0, 0.5413], ["C", 0.3333, 0.3333, 0.5413], ["C", 0.5, 0.6667, 0.5413], ["C", 0.5, 0.1667, 0.5413], ["C", 0.6667, 0.5, 0.5413], ["C", 0.8333, 0.8333, 0.5413], ["C", 0.6667, 1.0, 0.5413], ["C", 0.8333, 0.3333, 0.5413], ["C", 0.0, 0.6667, 0.5413], ["C", 0.0, 0.1667, 0.5413], ["Si", 0.1667, 0.5, 0.499], ["Si", 0.3333, 0.8333, 0.499], ["Si", 0.1667, 1.0, 0.499], ["Si", 0.3333, 0.3333, 0.499], ["Si", 0.5, 0.6667, 0.499], ["Si", 0.5, 0.1667, 0.499], ["Si", 0.6667, 0.5, 0.499], ["Si", 0.8333, 0.8333, 0.499], ["Si", 0.6667, 1.0, 0.499], ["Si", 0.8333, 0.3333, 0.499], ["Si", 0.0, 0.6667, 0.499], ["Si", 0.0, 0.1667, 0.499], ["C", 0.1667, 0.6667, 0.485], ["C", 0.3333, 0.0, 0.485], ["C", 0.1667, 0.1667, 0.485], ["C", 0.3333, 0.5, 0.485], ["C", 0.5, 0.8333, 0.485], ["C", 0.5, 0.3333, 0.485], ["C", 0.6667, 0.6667, 0.485], ["C", 0.8333, 0.0, 0.485], ["C", 0.6667, 0.1667, 0.485], ["C", 0.8333, 0.5, 0.485], ["C", 0.0, 0.8333, 0.485], ["C", 0.0, 0.3333, 0.485], ["Si", 0.1667, 0.6667, 0.4429], ["Si", 0.3333, 0.0, 0.4429], ["Si", 0.1667, 0.1667, 0.4429], ["Si", 0.3333, 0.5, 0.4429], ["Si", 0.5, 0.8333, 0.4429], ["Si", 0.5, 0.3333, 0.4429], ["Si", 0.6667, 0.6667, 0.4429], ["Si", 0.8333, 0.0, 0.4429], ["Si", 0.6667, 0.1667, 0.4429], ["Si", 0.8333, 0.5, 0.4429], ["Si", 0.0, 0.8333, 0.4429], ["Si", 0.0, 0.3333, 0.4429], ["C", 1.0, 0.5, 0.4289], ["C", 0.1667, 0.8333, 0.4289], ["C", 0.0, 0.0, 0.4289], ["C", 0.1667, 0.3333, 0.4289], ["C", 0.3333, 0.6667, 0.4289], ["C", 0.3333, 0.1667, 0.4289], ["C", 0.5, 0.5, 0.4289], ["C", 0.6667, 0.8333, 0.4289], ["C", 0.5, 1.0, 0.4289], ["C", 0.6667, 0.3333, 0.4289], ["C", 0.8333, 0.6667, 0.4289], ["C", 0.8333, 0.1667, 0.4289], ["Si", 1.0, 0.5, 0.3867], ["Si", 0.1667, 0.8333, 0.3867], ["Si", 0.0, 0.0, 0.3867], ["Si", 0.1667, 0.3333, 0.3867], ["Si", 0.3333, 0.6667, 0.3867], ["Si", 0.3333, 0.1667, 0.3867], ["Si", 0.5, 0.5, 0.3867], ["Si", 0.6667, 0.8333, 0.3867], ["Si", 0.5, 1.0, 0.3867], ["Si", 0.6667, 0.3333, 0.3867], ["Si", 0.8333, 0.6667, 0.3867], ["Si", 0.8333, 0.1667, 0.3867], ["C", 0.1667, 0.6667, 0.3726], ["C", 0.3333, 0.0, 0.3726], ["C", 0.1667, 0.1667, 0.3726], ["C", 0.3333, 0.5, 0.3726], ["C", 0.5, 0.8333, 0.3726], ["C", 0.5, 0.3333, 0.3726], ["C", 0.6667, 0.6667, 0.3726], ["C", 0.8333, 0.0, 0.3726], ["C", 0.6667, 0.1667, 0.3726], ["C", 0.8333, 0.5, 0.3726], ["C", 0.0, 0.8333, 0.3726], ["C", 0.0, 0.3333, 0.3726], ["H", 0.1667, 0.6667, 0.3488], ["H", 0.3333, 0.0, 0.3488], ["H", 0.1667, 0.1667, 0.3488], ["H", 0.3333, 0.5, 0.3488], ["H", 0.5, 0.8333, 0.3488], ["H", 0.5, 0.3333, 0.3488], ["H", 0.6667, 0.6667, 0.3488], ["H", 0.8333, 0.0, 0.3488], ["H", 0.6667, 0.1667, 0.3488], ["H", 0.8333, 0.5, 0.3488], ["H", 0.0, 0.8333, 0.3488], ["H", 0.0, 0.3333, 0.3488], ["Si", 0.0046, 0.5043, 1.0], ["Si", 0.1703, 0.8387, 0.9998], ["Si", 0.0013, 0.0094, 0.9986], ["Si", 0.1709, 0.3459, 0.9996], ["Si", 0.3391, 0.6725, 0.9996], ["Si", 0.3359, 0.168, 0.0001], ["Si", 0.5011, 0.5061, 0.9994], ["Si", 0.6691, 0.8411, 0.9989], ["Si", 0.4994, 0.9997, 0.0001], ["Si", 0.6693, 0.338, 0.0081], ["Si", 0.8374, 0.6719, 0.9988], ["Si", 0.8388, 0.1715, 0.9991], ["C", 0.1698, 0.6703, 0.0136], ["C", 0.3368, 0.0043, 0.0148], ["C", 0.1713, 0.1744, 0.0128], ["C", 0.3382, 0.5066, 0.0147], ["C", 0.5029, 0.8376, 0.0144], ["C", 0.5018, 0.3381, 0.0137], ["C", 0.6696, 0.6718, 0.0125], ["C", 0.8342, 0.0051, 0.014], ["C", 0.6689, 0.1693, 0.0129], ["C", 0.8367, 0.5046, 0.0144], ["C", 0.0021, 0.8394, 0.0129], ["C", 0.0004, 0.3366, 0.0142], ["Si", 0.1677, 0.6672, 0.0558], ["Si", 0.3332, 0.0, 0.0564], ["Si", 0.1671, 0.1676, 0.0555], ["Si", 0.3342, 0.5015, 0.0562], ["Si", 0.5, 0.8334, 0.0562], ["Si", 0.4993, 0.3342, 0.0569], ["Si", 0.6671, 0.6683, 0.0554], ["Si", 0.8337, 0.0008, 0.0559], ["Si", 0.6671, 0.166, 0.0567], ["Si", 0.8347, 0.5016, 0.057], ["Si", 0.0002, 0.8349, 0.0554], ["Si", 0.0004, 0.3336, 0.0561], ["C", 0.1667, 0.5, 0.0701], ["C", 0.3333, 0.8333, 0.0701], ["C", 0.1667, 1.0, 0.0701], ["C", 0.3333, 0.3333, 0.0701], ["C", 0.5, 0.6667, 0.0701], ["C", 0.5, 0.1667, 0.0701], ["C", 0.6667, 0.5, 0.0701], ["C", 0.8333, 0.8333, 0.0701], ["C", 0.6667, 1.0, 0.0701], ["C", 0.8333, 0.3333, 0.0701], ["C", 0.0, 0.6667, 0.0701], ["C", 0.0, 0.1667, 0.0701], ["Si", 0.1667, 0.5, 0.1123], ["Si", 0.3333, 0.8333, 0.1123], ["Si", 0.1667, 1.0, 0.1123], ["Si", 0.3333, 0.3333, 0.1123], ["Si", 0.5, 0.6667, 0.1123], ["Si", 0.5, 0.1667, 0.1123], ["Si", 0.6667, 0.5, 0.1123], ["Si", 0.8333, 0.8333, 0.1123], ["Si", 0.6667, 1.0, 0.1123], ["Si", 0.8333, 0.3333, 0.1123], ["Si", 0.0, 0.6667, 0.1123], ["Si", 0.0, 0.1667, 0.1123], ["C", 0.1667, 0.6667, 0.1264], ["C", 0.3333, 0.0, 0.1264], ["C", 0.1667, 0.1667, 0.1264], ["C", 0.3333, 0.5, 0.1264], ["C", 0.5, 0.8333, 0.1264], ["C", 0.5, 0.3333, 0.1264], ["C", 0.6667, 0.6667, 0.1264], ["C", 0.8333, 0.0, 0.1264], ["C", 0.6667, 0.1667, 0.1264], ["C", 0.8333, 0.5, 0.1264], ["C", 0.0, 0.8333, 0.1264], ["C", 0.0, 0.3333, 0.1264], ["Si", 0.1667, 0.6667, 0.1685], ["Si", 0.3333, 0.0, 0.1685], ["Si", 0.1667, 0.1667, 0.1685], ["Si", 0.3333, 0.5, 0.1685], ["Si", 0.5, 0.8333, 0.1685], ["Si", 0.5, 0.3333, 0.1685], ["Si", 0.6667, 0.6667, 0.1685], ["Si", 0.8333, 0.0, 0.1685], ["Si", 0.6667, 0.1667, 0.1685], ["Si", 0.8333, 0.5, 0.1685], ["Si", 0.0, 0.8333, 0.1685], ["Si", 0.0, 0.3333, 0.1685], ["C", 1.0, 0.5, 0.1824], ["C", 0.1667, 0.8333, 0.1824], ["C", 0.0, 0.0, 0.1824], ["C", 0.1667, 0.3333, 0.1824], ["C", 0.3333, 0.6667, 0.1824], ["C", 0.3333, 0.1667, 0.1824], ["C", 0.5, 0.5, 0.1824], ["C", 0.6667, 0.8333, 0.1824], ["C", 0.5, 1.0, 0.1824], ["C", 0.6667, 0.3333, 0.1824], ["C", 0.8333, 0.6667, 0.1824], ["C", 0.8333, 0.1667, 0.1824], ["Si", 1.0, 0.5, 0.2247], ["Si", 0.1667, 0.8333, 0.2247], ["Si", 0.0, 0.0, 0.2247], ["Si", 0.1667, 0.3333, 0.2247], ["Si", 0.3333, 0.6667, 0.2247], ["Si", 0.3333, 0.1667, 0.2247], ["Si", 0.5, 0.5, 0.2247], ["Si", 0.6667, 0.8333, 0.2247], ["Si", 0.5, 1.0, 0.2247], ["Si", 0.6667, 0.3333, 0.2247], ["Si", 0.8333, 0.6667, 0.2247], ["Si", 0.8333, 0.1667, 0.2247], ["C", 0.1667, 0.6667, 0.2388], ["C", 0.3333, 0.0, 0.2388], ["C", 0.1667, 0.1667, 0.2388], ["C", 0.3333, 0.5, 0.2388], ["C", 0.5, 0.8333, 0.2388], ["C", 0.5, 0.3333, 0.2388], ["C", 0.6667, 0.6667, 0.2388], ["C", 0.8333, 0.0, 0.2388], ["C", 0.6667, 0.1667, 0.2388], ["C", 0.8333, 0.5, 0.2388], ["C", 0.0, 0.8333, 0.2388], ["C", 0.0, 0.3333, 0.2388], ["H", 0.1667, 0.6667, 0.2626], ["H", 0.3333, 0.0, 0.2626], ["H", 0.1667, 0.1667, 0.2626], ["H", 0.3333, 0.5, 0.2626], ["H", 0.5, 0.8333, 0.2626], ["H", 0.5, 0.3333, 0.2626], ["H", 0.6667, 0.6667, 0.2626], ["H", 0.8333, 0.0, 0.2626], ["H", 0.6667, 0.1667, 0.2626], ["H", 0.8333, 0.5, 0.2626], ["H", 0.0, 0.8333, 0.2626], ["H", 0.0, 0.3333, 0.2626], ["O", 0.1428, 0.1158, 0.7626], ["O", 0.2743, 0.1136, 0.8107], ["O", 0.353, 0.1622, 0.9638], ["O", 0.6046, 0.0193, 0.7446], ["O", 0.9226, 0.6231, 0.8548], ["O", 0.4706, 0.7068, 0.7555], ["Al", 0.1331, 0.3492, 0.8904], ["Ga", 0.932, 0.353, 0.9369], ["O", 0.6677, 0.8578, 0.9626], ["Al", 0.8787, 0.8434, 0.7366], ["Al", 0.057, 0.1407, 0.7275], ["O", 0.1674, 0.5765, 0.7531], ["Al", 0.8953, 0.0607, 0.8202], ["O", 0.6593, 0.3798, 0.7549], ["O", 0.4286, 0.4245, 0.7469], ["O", 0.8844, 0.8468, 0.6994], ["Al", 0.3405, 0.9767, 0.9439], ["O", 0.5186, 0.3484, 0.9166], ["O", 0.3543, 0.0015, 0.6948], ["O", 0.9928, 0.031, 0.9634], ["Al", 0.904, 0.4419, 0.8464], ["O", 0.1884, 0.5363, 0.9099], ["O", 0.1051, 0.8123, 0.812], ["Al", 0.5895, 0.0315, 0.8171], ["O", 0.8378, 0.1817, 0.648], ["O", 0.124, 0.7122, 0.6997], ["O", 0.8037, 0.7785, 0.8588], ["O", 0.7307, 0.6709, 0.7473], ["O", 0.5992, 0.191, 0.8009], ["Al", 0.7553, 0.3331, 0.7824], ["O", 0.1881, 0.8529, 0.9642], ["Ga", 0.5919, 0.2896, 0.8821], ["O", 0.9972, 0.5073, 0.9639], ["O", 0.3099, 0.1624, 0.6488], ["O", 0.0484, 0.8514, 0.7492], ["Al", 0.8431, 0.8356, 0.6636], ["O", 0.2566, 0.6355, 0.8164], ["Ga", 0.4932, 0.6905, 0.6713], ["O", 0.0634, 0.7443, 0.911], ["O", 0.8273, 0.6768, 0.6471], ["O", 0.4855, 0.0206, 0.6484], ["Al", 0.7693, 0.0762, 0.7598], ["O", 0.6137, 0.4425, 0.8602], ["Al", 0.608, 0.4671, 0.6754], ["Al", 0.9857, 0.2983, 0.6704], ["O", 0.848, 0.2674, 0.7596], ["O", 0.1797, 0.0968, 0.7068], ["O", 0.5701, 0.9879, 0.8549], ["Al", 0.777, 0.5377, 0.7355], ["O", 0.9738, 0.3999, 0.7011], ["Al", 0.1716, 0.2785, 0.777], ["O", 0.147, 0.308, 0.6482], ["Al", 0.2922, 0.8267, 0.6762], ["O", 0.8811, 0.4349, 0.8086], ["Al", 0.7214, 0.1115, 0.8799], ["Al", 0.1136, 0.7068, 0.7407], ["O", 0.2918, 0.4342, 0.797], ["Al", 0.5208, 0.8213, 0.9369], ["Ga", 0.3077, 0.6016, 0.7796], ["Al", 0.0877, 0.9223, 0.9023], ["O", 0.8413, 0.1759, 0.962], ["O", 0.485, 0.6482, 0.919], ["Al", 0.2513, 0.7912, 0.8251], ["O", 0.4937, 0.9899, 0.9636], ["Al", 0.897, 0.608, 0.9305], ["O", 0.5077, 0.5091, 0.6476], ["Al", 0.4853, 0.3049, 0.7372], ["O", 0.402, 0.9363, 0.806], ["Al", 0.7579, 0.6015, 0.8702], ["Al", 0.4134, 0.1007, 0.7911], ["Al", 0.43, 0.986, 0.8788], ["Ga", 0.5798, 0.5422, 0.9257], ["Al", 0.2076, 0.7081, 0.8995], ["O", 0.4822, 0.4906, 0.9632], ["O", 0.7637, 0.2826, 0.8634], ["O", 0.999, 0.9927, 0.6468], ["Ga", 0.1011, 0.961, 0.7877], ["O", 0.4045, 0.1334, 0.8643], ["O", 0.0394, 0.2256, 0.807], ["O", 0.9386, 0.5521, 0.7448], ["O", 0.2051, 0.2792, 0.8587], ["Ga", 0.9606, 0.5548, 0.6837], ["O", 0.7781, 0.5261, 0.6959], ["Al", 0.459, 0.1534, 0.6701], ["O", 0.8786, 0.0066, 0.7456], ["O", 0.1788, 0.8264, 0.6471], ["Ga", 0.1675, 0.3962, 0.8297], ["O", 0.1025, 0.3108, 0.7443], ["O", 0.2654, 0.3447, 0.9167], ["O", 0.9466, 0.9577, 0.9097], ["O", 0.3898, 0.1327, 0.7533], ["O", 0.1737, 0.3841, 0.9648], ["O", 0.9947, 0.4818, 0.6484], ["O", 0.3603, 0.68, 0.9629], ["O", 0.6241, 0.3264, 0.6495], ["Al", 0.5393, 0.6035, 0.7376], ["O", 0.7119, 0.9644, 0.9086], ["Al", 0.3393, 0.2369, 0.9283], ["O", 0.946, 0.9279, 0.8121], ["Al", 0.814, 0.9157, 0.8821], ["O", 0.9668, 0.2316, 0.9119], ["O", 0.3372, 0.6711, 0.6481], ["O", 0.2863, 0.8622, 0.7458], ["O", 0.5783, 0.123, 0.9017], ["O", 0.8393, 0.6554, 0.9633], ["Al", 0.9757, 0.8104, 0.8392], ["Al", 0.2568, 0.0033, 0.727], ["Al", 0.0062, 0.4098, 0.7407], ["O", 0.0115, 0.1722, 0.6914], ["O", 0.3755, 0.8573, 0.9161], ["O", 0.6737, 0.8239, 0.6492], ["O", 0.5014, 0.3003, 0.6976], ["O", 0.846, 0.4357, 0.9166], ["O", 0.0623, 0.423, 0.8587], ["O", 0.8471, 0.061, 0.858], ["Al", 0.1405, 0.1431, 0.6698], ["O", 0.2705, 0.8122, 0.865], ["O", 0.5609, 0.606, 0.6981], ["Ga", 0.4522, 0.856, 0.7343], ["O", 0.7618, 0.6321, 0.9093], ["Al", 0.8861, 0.0553, 0.9357], ["Al", 0.2524, 0.1381, 0.8498], ["Al", 0.3056, 0.514, 0.9384], ["O", 0.1039, 0.9611, 0.8631], ["O", 0.7376, 0.0274, 0.7997], ["O", 0.4252, 0.7903, 0.6957], ["O", 0.262, 0.0474, 0.9163]]}, "structure_after_r2scan": {"lattice_angstrom": [[9.228, 5.328, 0.0], [-9.228, 5.328, 0.0], [0.0, 0.0, 44.823]], "sites_fractional": [["Si", 0.997, 0.4952, 0.6116], ["Si", 0.1675, 0.8294, 0.6117], ["Si", 0.9982, 0.9957, 0.6094], ["Si", 0.162, 0.3283, 0.6114], ["Si", 0.3303, 0.6644, 0.6114], ["Si", 0.3263, 0.1622, 0.6111], ["Si", 0.4984, 0.4974, 0.611], ["Si", 0.6645, 0.83, 0.6113], ["Si", 0.4969, 0.0019, 0.6122], ["Si", 0.6573, 0.3285, 0.6128], ["Si", 0.8308, 0.6642, 0.6106], ["Si", 0.8307, 0.1664, 0.6122], ["C", 0.1636, 0.6618, 0.5973], ["C", 0.3305, 0.9987, 0.597], ["C", 0.1632, 0.1637, 0.5969], ["C", 0.3305, 0.497, 0.5983], ["C", 0.4987, 0.8334, 0.5986], ["C", 0.494, 0.3295, 0.5974], ["C", 0.664, 0.6645, 0.5967], ["C", 0.8305, 0.9976, 0.5979], ["C", 0.6644, 0.1663, 0.5981], ["C", 0.8285, 0.4954, 0.5987], ["C", 0.9997, 0.8298, 0.5971], ["C", 0.9982, 0.3309, 0.5971], ["Si", 0.1661, 0.6655, 0.5554], ["Si", 0.3329, 1.0, 0.5553], ["Si", 0.1663, 0.1662, 0.5549], ["Si", 0.3325, 0.4993, 0.5556], ["Si", 0.5001, 0.8337, 0.5557], ["Si", 0.4989, 0.3323, 0.5553], ["Si", 0.6661, 0.6664, 0.555], ["Si", 0.8324, 0.9995, 0.5554], ["Si", 0.6662, 0.1669, 0.5558], ["Si", 0.8322, 0.4986, 0.5558], ["Si", 0.0003, 0.8326, 0.5551], ["Si", 0.9999, 0.3332, 0.5553], ["C", 0.1667, 0.5, 0.5413], ["C", 0.3333, 0.8333, 0.5413], ["C", 0.1667, 1.0, 0.5413], ["C", 0.3333, 0.3333, 0.5413], ["C", 0.5, 0.6667, 0.5413], ["C", 0.5, 0.1667, 0.5413], ["C", 0.6667, 0.5, 0.5413], ["C", 0.8333, 0.8333, 0.5413], ["C", 0.6667, 1.0, 0.5413], ["C", 0.8333, 0.3333, 0.5413], ["C", 0.0, 0.6667, 0.5413], ["C", 0.0, 0.1667, 0.5413], ["Si", 0.1667, 0.5, 0.499], ["Si", 0.3333, 0.8333, 0.499], ["Si", 0.1667, 1.0, 0.499], ["Si", 0.3333, 0.3333, 0.499], ["Si", 0.5, 0.6667, 0.499], ["Si", 0.5, 0.1667, 0.499], ["Si", 0.6667, 0.5, 0.499], ["Si", 0.8333, 0.8333, 0.499], ["Si", 0.6667, 1.0, 0.499], ["Si", 0.8333, 0.3333, 0.499], ["Si", 0.0, 0.6667, 0.499], ["Si", 0.0, 0.1667, 0.499], ["C", 0.1667, 0.6667, 0.485], ["C", 0.3333, 0.0, 0.485], ["C", 0.1667, 0.1667, 0.485], ["C", 0.3333, 0.5, 0.485], ["C", 0.5, 0.8333, 0.485], ["C", 0.5, 0.3333, 0.485], ["C", 0.6667, 0.6667, 0.485], ["C", 0.8333, 0.0, 0.485], ["C", 0.6667, 0.1667, 0.485], ["C", 0.8333, 0.5, 0.485], ["C", 0.0, 0.8333, 0.485], ["C", 0.0, 0.3333, 0.485], ["Si", 0.1667, 0.6667, 0.4429], ["Si", 0.3333, 0.0, 0.4429], ["Si", 0.1667, 0.1667, 0.4429], ["Si", 0.3333, 0.5, 0.4429], ["Si", 0.5, 0.8333, 0.4429], ["Si", 0.5, 0.3333, 0.4429], ["Si", 0.6667, 0.6667, 0.4429], ["Si", 0.8333, 0.0, 0.4429], ["Si", 0.6667, 0.1667, 0.4429], ["Si", 0.8333, 0.5, 0.4429], ["Si", 0.0, 0.8333, 0.4429], ["Si", 0.0, 0.3333, 0.4429], ["C", 1.0, 0.5, 0.4289], ["C", 0.1667, 0.8333, 0.4289], ["C", 0.0, 0.0, 0.4289], ["C", 0.1667, 0.3333, 0.4289], ["C", 0.3333, 0.6667, 0.4289], ["C", 0.3333, 0.1667, 0.4289], ["C", 0.5, 0.5, 0.4289], ["C", 0.6667, 0.8333, 0.4289], ["C", 0.5, 1.0, 0.4289], ["C", 0.6667, 0.3333, 0.4289], ["C", 0.8333, 0.6667, 0.4289], ["C", 0.8333, 0.1667, 0.4289], ["Si", 1.0, 0.5, 0.3867], ["Si", 0.1667, 0.8333, 0.3867], ["Si", 0.0, 0.0, 0.3867], ["Si", 0.1667, 0.3333, 0.3867], ["Si", 0.3333, 0.6667, 0.3867], ["Si", 0.3333, 0.1667, 0.3867], ["Si", 0.5, 0.5, 0.3867], ["Si", 0.6667, 0.8333, 0.3867], ["Si", 0.5, 1.0, 0.3867], ["Si", 0.6667, 0.3333, 0.3867], ["Si", 0.8333, 0.6667, 0.3867], ["Si", 0.8333, 0.1667, 0.3867], ["C", 0.1667, 0.6667, 0.3726], ["C", 0.3333, 0.0, 0.3726], ["C", 0.1667, 0.1667, 0.3726], ["C", 0.3333, 0.5, 0.3726], ["C", 0.5, 0.8333, 0.3726], ["C", 0.5, 0.3333, 0.3726], ["C", 0.6667, 0.6667, 0.3726], ["C", 0.8333, 0.0, 0.3726], ["C", 0.6667, 0.1667, 0.3726], ["C", 0.8333, 0.5, 0.3726], ["C", 0.0, 0.8333, 0.3726], ["C", 0.0, 0.3333, 0.3726], ["H", 0.1667, 0.6667, 0.3488], ["H", 0.3333, 0.0, 0.3488], ["H", 0.1667, 0.1667, 0.3488], ["H", 0.3333, 0.5, 0.3488], ["H", 0.5, 0.8333, 0.3488], ["H", 0.5, 0.3333, 0.3488], ["H", 0.6667, 0.6667, 0.3488], ["H", 0.8333, 0.0, 0.3488], ["H", 0.6667, 0.1667, 0.3488], ["H", 0.8333, 0.5, 0.3488], ["H", 0.0, 0.8333, 0.3488], ["H", 0.0, 0.3333, 0.3488], ["Si", 0.004, 0.5027, 0.9998], ["Si", 0.1701, 0.8368, 0.9998], ["Si", 0.0011, 0.0066, 0.9987], ["Si", 0.1696, 0.343, 0.9995], ["Si", 0.3391, 0.6703, 0.9995], ["Si", 0.3354, 0.1658, 0.0001], ["Si", 0.4998, 0.5029, 0.9993], ["Si", 0.6692, 0.8388, 0.9989], ["Si", 0.4993, 0.9979, 0.0001], ["Si", 0.6693, 0.3363, 0.0076], ["Si", 0.8367, 0.6692, 0.999], ["Si", 0.8383, 0.1688, 0.9992], ["C", 0.17, 0.6688, 0.0134], ["C", 0.3363, 0.0023, 0.0149], ["C", 0.1708, 0.1725, 0.0127], ["C", 0.3371, 0.5041, 0.0146], ["C", 0.5029, 0.8356, 0.0144], ["C", 0.5015, 0.336, 0.0137], ["C", 0.6688, 0.6693, 0.0123], ["C", 0.8341, 0.0026, 0.0141], ["C", 0.6687, 0.1675, 0.0129], ["C", 0.8366, 0.5029, 0.0145], ["C", 0.002, 0.8373, 0.0128], ["C", 1.0, 0.3351, 0.0141], ["Si", 0.1677, 0.6668, 0.0557], ["Si", 0.3332, 0.9996, 0.0563], ["Si", 0.1671, 0.1674, 0.0553], ["Si", 0.3341, 0.5012, 0.0561], ["Si", 0.4999, 0.833, 0.056], ["Si", 0.4996, 0.3339, 0.0568], ["Si", 0.6669, 0.6678, 0.0553], ["Si", 0.8336, 0.0004, 0.0558], ["Si", 0.667, 0.1661, 0.0566], ["Si", 0.8343, 0.5009, 0.057], ["Si", 0.0001, 0.8345, 0.0553], ["Si", 0.0003, 0.3332, 0.056], ["C", 0.1667, 0.5, 0.0701], ["C", 0.3333, 0.8333, 0.0701], ["C", 0.1667, 1.0, 0.0701], ["C", 0.3333, 0.3333, 0.0701], ["C", 0.5, 0.6667, 0.0701], ["C", 0.5, 0.1667, 0.0701], ["C", 0.6667, 0.5, 0.0701], ["C", 0.8333, 0.8333, 0.0701], ["C", 0.6667, 1.0, 0.0701], ["C", 0.8333, 0.3333, 0.0701], ["C", 0.0, 0.6667, 0.0701], ["C", 0.0, 0.1667, 0.0701], ["Si", 0.1667, 0.5, 0.1123], ["Si", 0.3333, 0.8333, 0.1123], ["Si", 0.1667, 1.0, 0.1123], ["Si", 0.3333, 0.3333, 0.1123], ["Si", 0.5, 0.6667, 0.1123], ["Si", 0.5, 0.1667, 0.1123], ["Si", 0.6667, 0.5, 0.1123], ["Si", 0.8333, 0.8333, 0.1123], ["Si", 0.6667, 1.0, 0.1123], ["Si", 0.8333, 0.3333, 0.1123], ["Si", 0.0, 0.6667, 0.1123], ["Si", 0.0, 0.1667, 0.1123], ["C", 0.1667, 0.6667, 0.1264], ["C", 0.3333, 0.0, 0.1264], ["C", 0.1667, 0.1667, 0.1264], ["C", 0.3333, 0.5, 0.1264], ["C", 0.5, 0.8333, 0.1264], ["C", 0.5, 0.3333, 0.1264], ["C", 0.6667, 0.6667, 0.1264], ["C", 0.8333, 0.0, 0.1264], ["C", 0.6667, 0.1667, 0.1264], ["C", 0.8333, 0.5, 0.1264], ["C", 0.0, 0.8333, 0.1264], ["C", 0.0, 0.3333, 0.1264], ["Si", 0.1667, 0.6667, 0.1685], ["Si", 0.3333, 0.0, 0.1685], ["Si", 0.1667, 0.1667, 0.1685], ["Si", 0.3333, 0.5, 0.1685], ["Si", 0.5, 0.8333, 0.1685], ["Si", 0.5, 0.3333, 0.1685], ["Si", 0.6667, 0.6667, 0.1685], ["Si", 0.8333, 0.0, 0.1685], ["Si", 0.6667, 0.1667, 0.1685], ["Si", 0.8333, 0.5, 0.1685], ["Si", 0.0, 0.8333, 0.1685], ["Si", 0.0, 0.3333, 0.1685], ["C", 1.0, 0.5, 0.1824], ["C", 0.1667, 0.8333, 0.1824], ["C", 0.0, 0.0, 0.1824], ["C", 0.1667, 0.3333, 0.1824], ["C", 0.3333, 0.6667, 0.1824], ["C", 0.3333, 0.1667, 0.1824], ["C", 0.5, 0.5, 0.1824], ["C", 0.6667, 0.8333, 0.1824], ["C", 0.5, 1.0, 0.1824], ["C", 0.6667, 0.3333, 0.1824], ["C", 0.8333, 0.6667, 0.1824], ["C", 0.8333, 0.1667, 0.1824], ["Si", 1.0, 0.5, 0.2247], ["Si", 0.1667, 0.8333, 0.2247], ["Si", 0.0, 0.0, 0.2247], ["Si", 0.1667, 0.3333, 0.2247], ["Si", 0.3333, 0.6667, 0.2247], ["Si", 0.3333, 0.1667, 0.2247], ["Si", 0.5, 0.5, 0.2247], ["Si", 0.6667, 0.8333, 0.2247], ["Si", 0.5, 1.0, 0.2247], ["Si", 0.6667, 0.3333, 0.2247], ["Si", 0.8333, 0.6667, 0.2247], ["Si", 0.8333, 0.1667, 0.2247], ["C", 0.1667, 0.6667, 0.2388], ["C", 0.3333, 0.0, 0.2388], ["C", 0.1667, 0.1667, 0.2388], ["C", 0.3333, 0.5, 0.2388], ["C", 0.5, 0.8333, 0.2388], ["C", 0.5, 0.3333, 0.2388], ["C", 0.6667, 0.6667, 0.2388], ["C", 0.8333, 0.0, 0.2388], ["C", 0.6667, 0.1667, 0.2388], ["C", 0.8333, 0.5, 0.2388], ["C", 0.0, 0.8333, 0.2388], ["C", 0.0, 0.3333, 0.2388], ["H", 0.1667, 0.6667, 0.2626], ["H", 0.3333, 0.0, 0.2626], ["H", 0.1667, 0.1667, 0.2626], ["H", 0.3333, 0.5, 0.2626], ["H", 0.5, 0.8333, 0.2626], ["H", 0.5, 0.3333, 0.2626], ["H", 0.6667, 0.6667, 0.2626], ["H", 0.8333, 0.0, 0.2626], ["H", 0.6667, 0.1667, 0.2626], ["H", 0.8333, 0.5, 0.2626], ["H", 0.0, 0.8333, 0.2626], ["H", 0.0, 0.3333, 0.2626], ["O", 0.1419, 0.0992, 0.7626], ["O", 0.2732, 0.0991, 0.8108], ["O", 0.3518, 0.1573, 0.9639], ["O", 0.6045, 0.0027, 0.7447], ["O", 0.9251, 0.6089, 0.855], ["O", 0.4689, 0.6906, 0.7559], ["Al", 0.1337, 0.3388, 0.8909], ["Ga", 0.9355, 0.3454, 0.9372], ["O", 0.6686, 0.8546, 0.9625], ["Al", 0.8767, 0.8286, 0.7369], ["Al", 0.057, 0.1256, 0.7274], ["O", 0.1666, 0.5608, 0.7532], ["Al", 0.8933, 0.0428, 0.8204], ["O", 0.6598, 0.3654, 0.7548], ["O", 0.43, 0.4099, 0.7471], ["O", 0.8814, 0.8375, 0.6996], ["Al", 0.3408, 0.9701, 0.9439], ["O", 0.5196, 0.3388, 0.917], ["O", 0.3556, 0.9888, 0.6947], ["O", 0.9926, 0.0257, 0.9634], ["Al", 0.9064, 0.4282, 0.8465], ["O", 0.1881, 0.5267, 0.9105], ["O", 0.1058, 0.798, 0.8123], ["Al", 0.5891, 0.0171, 0.8171], ["O", 0.8382, 0.1761, 0.6479], ["O", 0.1258, 0.7, 0.6995], ["O", 0.8061, 0.7647, 0.8595], ["O", 0.7301, 0.6557, 0.7473], ["O", 0.5992, 0.1765, 0.8008], ["Al", 0.7553, 0.3192, 0.7824], ["O", 0.1879, 0.8487, 0.9642], ["Ga", 0.5938, 0.2774, 0.8826], ["O", 0.9946, 0.5046, 0.9635], ["O", 0.3098, 0.1563, 0.6489], ["O", 0.045, 0.834, 0.7492], ["Al", 0.8429, 0.8302, 0.6637], ["O", 0.256, 0.6203, 0.8164], ["Ga", 0.4929, 0.679, 0.6713], ["O", 0.0638, 0.7337, 0.9113], ["O", 0.8275, 0.6735, 0.6469], ["O", 0.4861, 0.0144, 0.6482], ["Al", 0.769, 0.0617, 0.7599], ["O", 0.6174, 0.4306, 0.8604], ["Al", 0.6059, 0.457, 0.6755], ["Al", 0.987, 0.2881, 0.6703], ["O", 0.8467, 0.2528, 0.7594], ["O", 0.1797, 0.0825, 0.7067], ["O", 0.5709, 0.9753, 0.855], ["Al", 0.777, 0.5234, 0.7353], ["O", 0.9753, 0.3887, 0.7009], ["Al", 0.1687, 0.2599, 0.7774], ["O", 0.1464, 0.3025, 0.6483], ["Al", 0.2951, 0.8149, 0.6754], ["O", 0.8809, 0.4197, 0.8087], ["Al", 0.7225, 0.0988, 0.8798], ["Al", 0.1138, 0.6916, 0.7405], ["O", 0.2904, 0.4159, 0.7972], ["Al", 0.5211, 0.813, 0.9369], ["Ga", 0.3056, 0.5831, 0.7799], ["Al", 0.0879, 0.9114, 0.9028], ["O", 0.8414, 0.1706, 0.962], ["O", 0.4862, 0.6407, 0.9188], ["Al", 0.2516, 0.7761, 0.8252], ["O", 0.4932, 0.9865, 0.9637], ["Al", 0.8988, 0.5968, 0.9319], ["O", 0.5068, 0.5041, 0.6477], ["Al", 0.4853, 0.2898, 0.7373], ["O", 0.4019, 0.9227, 0.8062], ["Al", 0.7621, 0.5881, 0.871], ["Al", 0.4129, 0.087, 0.7914], ["Al", 0.4312, 0.9736, 0.8789], ["Ga", 0.5799, 0.5331, 0.9258], ["Al", 0.208, 0.6978, 0.8998], ["O", 0.4778, 0.4847, 0.963], ["O", 0.7668, 0.2705, 0.8638], ["O", 0.9986, 0.9874, 0.6468], ["Ga", 0.0989, 0.9436, 0.7876], ["O", 0.4063, 0.1206, 0.8642], ["O", 0.0377, 0.2078, 0.8074], ["O", 0.9386, 0.5372, 0.7443], ["O", 0.2056, 0.2636, 0.8593], ["Ga", 0.9609, 0.5438, 0.6838], ["O", 0.7777, 0.5143, 0.6958], ["Al", 0.4577, 0.1428, 0.6701], ["O", 0.8786, 0.9927, 0.7459], ["O", 0.1804, 0.8219, 0.6472], ["Ga", 0.1674, 0.3769, 0.8302], ["O", 0.101, 0.2945, 0.7447], ["O", 0.2676, 0.3379, 0.9169], ["O", 0.9478, 0.9477, 0.9099], ["O", 0.3901, 0.1177, 0.7534], ["O", 0.1706, 0.3799, 0.9646], ["O", 0.9955, 0.4763, 0.6482], ["O", 0.3618, 0.6751, 0.9628], ["O", 0.6223, 0.3205, 0.6493], ["Al", 0.5385, 0.5889, 0.7379], ["O", 0.7128, 0.9538, 0.9085], ["Al", 0.3396, 0.2289, 0.9283], ["O", 0.9441, 0.9104, 0.8122], ["Al", 0.8146, 0.9022, 0.8825], ["O", 0.9678, 0.2213, 0.9122], ["O", 0.3382, 0.6708, 0.6482], ["O", 0.285, 0.8474, 0.7459], ["O", 0.5793, 0.1104, 0.9018], ["O", 0.8374, 0.649, 0.9636], ["Al", 0.9775, 0.7967, 0.8395], ["Al", 0.2578, 0.9888, 0.7267], ["Al", 0.0059, 0.3946, 0.7405], ["O", 0.015, 0.1636, 0.6916], ["O", 0.3758, 0.8484, 0.9162], ["O", 0.6735, 0.8189, 0.6493], ["O", 0.5012, 0.2886, 0.6977], ["O", 0.8454, 0.4249, 0.917], ["O", 0.0643, 0.4085, 0.8591], ["O", 0.8465, 0.0456, 0.8581], ["Al", 0.1421, 0.1343, 0.6699], ["O", 0.2722, 0.7987, 0.8651], ["O", 0.5589, 0.593, 0.6984], ["Ga", 0.4504, 0.8399, 0.7347], ["O", 0.763, 0.6201, 0.9099], ["Al", 0.8838, 0.0456, 0.9359], ["Al", 0.2529, 0.123, 0.8501], ["Al", 0.3082, 0.5069, 0.939], ["O", 0.1053, 0.9472, 0.8634], ["O", 0.7369, 0.0123, 0.7998], ["O", 0.4261, 0.7776, 0.696], ["O", 0.2627, 0.0392, 0.9162]]}, "definitions": "The barrier for holes is the channel's valence edge less the insulator's, and that for electrons is the insulator's conduction edge less the channel's. By our own rule, the glass's valence edge passes over one filled level for every 20 anions, which in oxides usually puts it 0.2 to 0.7 eV under the highest, and with nitrogen can put it further. Its conduction edge passes over up to as many empty levels that are spread over fewer than ten atoms.", "run_times": ["r²SCAN and HSE06 on the channel's crystal (8 atoms): 8 s on 16 vCPUs (Intel Xeon).", "melt, quench and vibrations of the glass with PET-MAD, 6 runs (125 atoms): 2,874 to 4,564 s each on 4 vCPUs (AMD EPYC).", "r²SCAN relaxation of the glass in the DFT code, 6 runs (125 atoms): 117 to 201 s each on 16 vCPUs (AMD EPYC).", "levels of the glass in the DFT code, once with HSE06 and twice with dielectric-dependent PBE0, 6 runs (125 atoms): 174 to 413 s each on 16 vCPUs (AMD EPYC, Intel Xeon).", "melt and quench of the insulator on the channel with PET-MAD, 10 runs (295 atoms): 849 to 2,560 s each on 16 vCPUs (AMD EPYC, Intel Xeon).", "r²SCAN relaxation of the stack in the DFT code, 10 runs (391 atoms): 155 to 551 s each on 16 vCPUs (AMD EPYC, Intel Xeon)."]}